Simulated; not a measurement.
{"formula": "TaPd2", "space_group": "Immm", "property": "electric field gradients and quadrupole couplings", "method": {"name": "r²SCAN", "program": "dft", "known_error": "In our tests on 74 crystals, 83 quadrupole couplings of various elements lay typically 10% from the measured ones, and within 25% four times in five, though small ones can be far off."}, "notes": ["The gradients are for atoms at rest. Vzz is the tensor's principal value of largest size. A coupling is the size of eQVzz/h, for the isotope's tabulated quadrupole moment Q (Stone, IAEA, INDC(NDS)-0833, 2021).", "Spin–orbit coupling is left out, which can move the gradients at and beside Ta. In our tests it moved some heavy elements' by next to nothing, and Bi's in Bi₂Se₃ by over half."], "caution": "The crystal's structure or ground state is in some doubt; see the notes after the results.", "values": {"sites": {"Ta": {"Vzz_1e21_V_per_m2": -4.69, "asymmetry": 0.48, "Vzz_axis": "along b", "isotope": "181Ta", "quadrupole_coupling_size_MHz": 359, "highest_NQR_line_MHz": 75.1}, "Pd": {"Vzz_1e21_V_per_m2": null}}}, "structure": {"cell": {"a": 2.881, "b": 3.83, "c": 8.447}, "sites": [["Ta", "2a", 0, 0, 0], ["Pd", "4i", 0, 0, 0.335]], "relaxed_in": "r²SCAN", "starting_structure": "a measured one from the Crystallography Open Database"}, "ground_state": {"method": "r²SCAN", "program": "dft", "energy_above_hull_meV_per_atom": 0, "magnetic_order": "none"}, "notes_on_the_results": {"notes": ["In 10²¹ V/m², Vzz comes out as +4.88 (asymmetry 0.01) at Pd. That isn't given as a value, since it's what is left of large parts that cancel, on which our codes have disagreed.", "By Löwdin's projections, Ta's d orbitals hold 3.91 electrons, and dxy + dx²−y² − (dxz + dyz)/2 − dz² is +0.10, with z along the axis of Vzz. These counts move charge from anions to cations, so they compare only between sites with like neighbours, and to about 0.03 electron. A positive imbalance makes Vzz more positive, but uneven p orbitals, which aren't counted, often outweigh it.", "The remaining notes are on the crystal's structure and ground state.", "Learned potentials relaxed some other structures of this formula and put them higher, and DFT didn't calculate them, so one may still be lower."]}, "run_times": {"this_property": ["r²SCAN single point with electric field gradients (3 atoms, 24,000 k-points): 17 s on 16 vCPUs (AMD EPYC).", "r²SCAN single point with electric field gradients (3 atoms, 9,000 k-points): 21 s on 4 vCPUs (AMD EPYC).", "r²SCAN single point (3 atoms, 4,608 k-points): 14 s on 4 vCPUs (AMD EPYC).", "Together these used 6.9 vCPU-minutes."]}}